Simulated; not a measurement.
{"formula": "NbS2", "space_group": "R-3m", "property": "plasma frequency and Fermi velocity", "method": {"name": "r²SCAN+rVV10", "program": "The DFT code and BoltzTraP2 26.3.1", "known_error": "In our tests on 28 metals, its plasma frequencies missed the measured ones by 13% in the median and were mostly too high, most of all in the magnets Fe and FeSn, at 1.7 and 2.6 times the measured."}, "notes": ["BoltzTraP2 interpolated the bands from 396 irreducible k-points. The sums over the Fermi surface are at 300 K, without spin–orbit coupling. The plasma frequency is Drude's, unscreened. All electrons are taken to have one mean free path λ, which isn't calculated. Correlations that make electrons heavier are left out."], "caution": "The crystal's structure or ground state is in some doubt; see the notes after the results.", "structure": {"cell": {"a": 3.373, "c": 18.238}, "sites": [["Nb", "3a", 0, 0, 0], ["S", "6c", 0, 0, 0.2495]], "relaxed_in": "r²SCAN+rVV10", "starting_structure": "a calculated one from the Materials Project"}, "values": {"plasma_frequency_eV": 4.42, "rms_fermi_velocity_1e5_m_per_s": 4.91, "resistivity_times_mean_free_path_1e-16_ohm_m2": 13.1, "lowest_plasma_frequency_eV": 1.36, "highest_plasma_frequency_eV": 5.33, "resistivity_times_mean_free_path_along_best_axis_1e-16_ohm_m2": 9.09, "resistivity_times_mean_free_path_along_worst_axis_1e-16_ohm_m2": 120}, "ground_state": {"method": "r²SCAN+rVV10", "program": "dft", "energy_above_hull_meV_per_atom": 50, "magnetic_order": "none"}, "notes_on_the_results": {"notes": ["The plasma frequency is 5.33 eV in the ab plane and 1.36 along c, with a root mean square of 4.42.", "The resistivity times λ is 9.09 × 10⁻¹⁶ Ω m² in the ab plane and 120 along c, with a harmonic mean of 13.1.", "The remaining notes are on the crystal's structure and ground state.", "The crystal lies 50 meV per atom above another structure of this formula, one from the Materials Project in space group P6_3/mmc."]}, "run_times": {"this_property": ["r²SCAN+rVV10 single point with band energies, 3 runs (3 atoms, 864 k-points): from 8 s (bands at 396 k-points) to 13 s (bands at 320 k-points) on 4 vCPUs, summing to 32 s.", "BoltzTraP2, band interpolation and Boltzmann transport, 2 runs (3 atoms, 3 bands): 5 s (144 irreducible k-points) and 5 s (396 irreducible k-points) on 4 vCPUs (Intel Xeon).", "Together these used 2.8 vCPU-minutes."]}}